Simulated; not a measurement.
{"formula": "Mg2MnSc3S8", "space_group": "C2/m", "property": "magnetic ground state among collinear orders", "method": {"name": "r²SCAN", "program": "dft", "known_error": "On insulators without a U in our tests, it told rightly whether a magnet has a net moment or is an antiferromagnet in 124 of 135, missed measured ordered moments by 0.4 μB on average, and gave an order to 9 of 22 that really have none. Its competing phases and elements may have used one too. Put on one zero, their energies agreed within 0.13 meV per atom in nine of ten, but about one magnetic run in fifty ended in another state."}, "notes": ["The moments are spins alone, and a site's is that within a sphere whose radius is about 0.4 of its atom's shortest bond.", "A label such as S3 counts that element's sites, in the structure's order."], "caution": "Some of these results are doubtful; see the notes after them.", "values": {"magnetic_order": "ferromagnetic", "kind_of_order_is_decided_in_this_method": true, "net_moment_μB_per_formula_unit": 4.0, "magnetisation_T": 0.16, "site_moments_μB": {"Mn": 3.76, "S3": -0.04}, "list_of_orders_from_another_structure_or_filling": [{"order": "parallel spins", "energy_meV_per_magnetic_atom": 0}, {"order": "spins opposed in 1/6 of the Mn–Mn pairs at 7.46 Å", "energy_meV_per_magnetic_atom": 14.8}, {"order": "spins opposed in 1/3 of the Mn–Mn pairs at 7.46 Å", "energy_meV_per_magnetic_atom": 31}, {"order": "spins opposed in all of the Mn–Mn pairs at 7.46 Å", "energy_meV_per_magnetic_atom": 70}]}, "structure": {"cell": {"a": 13.059, "b": 7.425, "c": 7.379, "beta": 124.17}, "sites": [["Mg", "4i", 0.3777, 0, 0.6321], ["Mn", "2a", 0, 0, 0], ["Sc", "2c", 0, 0, 0.5], ["Sc", "4e", 0.25, 0.25, 0], ["S", "4i", 0.2372, 0, 0.748], ["S", "4i", 0.2495, 0, 0.2358], ["S", "8j", 0.009, 0.2274, 0.7747]], "relaxed_in": "r²SCAN", "starting_structure": "a calculated one from the Materials Project"}, "ground_state": {"method": "r²SCAN", "program": "dft", "energy_above_hull_meV_per_atom": 33}, "notes_on_the_results": {"notes": ["By their coarse meshes of k-points, the list's energies can be several meV off.", "The runs in the list of orders had another structure, spin state or filling of the orbitals than the ground state, so their energies don't measure the coupling of its spins.", "The crystal's relaxation began in space group R-3m with 14 atoms in the primitive cell, and didn't keep that symmetry.", "This is the lowest state found from seven collinear starts. The list's distances and energies, per Mn, are from rougher runs with fewer k-points, on the structure to which parallel spins first relaxed. With the two compared states relaxed and with the full k-points, the best other state lies 8.2 meV per Mn higher. The list leaves out further states, from +82 up.", "Parallel spins gain 35 meV per Mn on leaving the crystal's symmetry, under which the electrons share a degenerate level's orbitals equally. That comes from filling some of those orbitals rather than others, together with the distortion, and mostly from the filling if the atoms hardly move.", "Calculated moments can open a gap as narrow as this crystal's in one that is really a metal, as r²SCAN's do in TaSe₂, though a real gap may also be wider."]}}